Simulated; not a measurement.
{"formula": "ScAu2Ge", "space_group": "Cmcm", "property": "relaxed structure and formation energy", "method": {"name": "r²SCAN", "program": "our DFT code", "known_error": "On alloys and other crystals with few anions or none in our tests, it missed measured formation enthalpies by 0.05 eV per atom and volumes by 1.5% on average. Its competing phases and elements may have used any of our builds. Put on one zero, their energies agreed within 0.13 meV per atom in nine of ten, but about one magnetic run in fifty ended in another state."}, "notes": ["The values with spin–orbit coupling rest on a further run, with no atom moved. All the others leave it out. In our tests on six compounds, our DFT code and VASP differed by 0.01 eV per atom on average in the coupling's effect on the formation energy.", "The hull is built from a list of measured and predicted phases of these elements, in the same method. Most of those were relaxed by a learned potential and then loosely by DFT, which in a few left the potential's cell as it was.", "In our tests the cohesive energies of 22 transition metals missed by 0.4 eV per atom on average, and a compound carries its elements' errors in proportion.", "The states at the Fermi level are averaged over about 0.1 eV.", "The formation energy is relative to hcp Sc (ferromagnetic in r²SCAN, unlike the real metal; the moments lower that metal by about 40 meV per Sc atom), fcc Au and diamond Ge.", "Our list of phases has no other structure of this formula, so none was compared."], "values": {"formation_energy_eV_per_atom": -0.547, "energy_above_hull_meV_per_atom": 108, "cohesive_energy_eV_per_atom": 4.24, "band_gap_eV": 0.0, "states_at_fermi_level_per_eV_per_atom": 0.36, "unenhanced_sommerfeld_coefficient_mJ_per_K2_per_mol_of_atoms": 0.85, "density_g_per_cm3": 11.56, "volume_Å3_per_atom": 18.37, "magnetic_order": "none", "formation_energy_with_spin_orbit_eV_per_atom": -0.569, "band_gap_with_spin_orbit_eV": 0.0, "states_at_fermi_level_with_spin_orbit_per_eV_per_atom": 0.36, "dimensions_of_bonding": 3, "is_polar": false, "nearest_neighbours_Å": {"Au–Ge": 2.61, "Sc–Ge": 2.95}, "neighbours": {"Sc": "3 Ge (1 at 2.95 and 2 at 2.99 Å) and 10 Au (4 at 3.00, 4 at 3.14 and 2 at 3.52 Å)", "Au": "3 Ge (1 at 2.61 and 2 at 2.66 Å), 2 Au at 2.73 and 2.87 Å and 5 Sc (2 at 3.00, 2 at 3.14 and 1 at 3.52 Å) [2 more Au at 3.29 Å]", "Ge": "6 Au (2 at 2.61 and 4 at 2.66 Å) and 3 Sc (1 at 2.95 and 2 at 2.99 Å)"}, "shortest_distances_of_other_pairs_Å": {"Sc–Sc": 3.77}, "lowest_mixture_of_other_formulas": [{"formula": "ScAu2", "space_group": "I4/mmm", "share_of_atoms": 0.75, "formation_energy_eV_per_atom": -0.874, "structure_is_from": "the Materials Project"}, {"formula": "Ge", "share_of_atoms": 0.25}], "energy_above_that_mixture_meV_per_atom": 108}, "structure": {"cell": {"a": 4.006, "b": 10.33, "c": 7.104}, "sites": [["Sc", "4c", 0, 0.0606, 0.25], ["Au", "8f", 0, 0.372, 0.0477], ["Ge", "4c", 0, 0.7753, 0.25]], "relaxed_in": "r²SCAN", "before_relaxation": {"source": "a calculated one from the Alexandria database", "space_group": "P2_1/m", "cell": {"a": 4.047, "b": 7.189, "c": 5.564, "beta": 111.19}, "sites": [["Sc", "2e", 0.0578, 0.25, 0.1227], ["Au", "4f", 0.3834, 0.0471, 0.7433], ["Ge", "2e", 0.7874, 0.25, 0.5528]]}}, "notes_on_the_results": {"notes": ["DFT reaches this structure both by itself and after a learned potential has taken the relaxation's first steps. No distortion of lower symmetry was looked for, except any that an order of spins or orbitals brings, so the crystal may be unstable against one.", "The crystal's relaxation began in space group P2_1/m with 8 atoms in the primitive cell, and ended within 0.03 Å of the higher symmetry of space group Cmcm.", "No lower state came from starting with parallel or opposed spins."]}, "run_times": {"relaxation_and_ground_state": ["The learned potential PET-MAD, first guess at the structure, which DFT may not use (8 atoms): 21 s on 4 vCPUs (AMD EPYC).", "Our DFT code, r²SCAN single point, 8 runs (8 atoms): from 13 s (240 k-points, light settings) to 50 s (240 k-points, spin-polarised, light settings) on 4 vCPUs (Intel Xeon), summing to 3.4 min.", "Our DFT code, r²SCAN single point, 4 runs (16 atoms, spin-polarised, light settings): from 15 s (120 k-points) to 30 s (126 k-points) on 16 vCPUs (Intel Xeon), summing to 88 s.", "Our DFT code, r²SCAN relaxation, 2 runs (8 atoms): 31 s (648 k-points, 6 steps) and 39 s (280 k-points, 9 steps) on 16 vCPUs (Intel Xeon).", "Our DFT code, r²SCAN relaxation (8 atoms, 108 k-points, 4 steps): 18 s on 4 vCPUs (Intel Xeon).", "Our DFT code, r²SCAN single point with band energies (8 atoms, 288 k-points, bands at 449 k-points): 28 s on 16 vCPUs (Intel Xeon).", "Our DFT code, r²SCAN single point with density of states (8 atoms, 126 k-points, 1,008-point k-mesh for the density of states): 10 s on 16 vCPUs (Intel Xeon).", "Our DFT code, r²SCAN+SOC single point with density of states (8 atoms, 126 k-points, 1,008-point k-mesh for the density of states): 33 s on 16 vCPUs (Intel Xeon).", "Together these used 77 vCPU-minutes."]}}